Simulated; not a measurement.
{"subject": "InAlP₂ with Si on 3.12% of the In sites (3.4×10²⁰ cm⁻³)", "series": ["Dopants on 3.12% of the In sites of InAlP₂ (3.4×10²⁰ cm⁻³)", "Si on In in InAlP₂"], "host": {"name": "InAlP₂", "space_group": "P-4m2", "conventional_vectors_ang": {"a": [0.0, -4.016, 0.0], "b": [4.016, 0.0, 0.0], "c": [0.0, 0.0, 5.694]}, "about": "Its lattice was relaxed beforehand in our DFT code, with r²SCAN. It's an ordered model of an alloy whose real crystals are usually disordered.", "conduction_edge_at": "M", "valence_edge_at": "Γ"}, "cell": {"about": "One neutral dopant in a periodic cell with the undoped lattice, so the dopants form an ordered array, all of them substitutional, with no pairs, clusters or compensating defects. It doesn't show whether so much can be dissolved, or how much of it would be active in a real sample. In particular, one neutral dopant can't form a negative DX centre by taking another's electron.", "formula": "In31Al32P64Si", "nearest_dopants_apart_ang": 16.1, "vectors_ang": [[16.066, 0.0, 0.0], [0.0, 16.066, 0.0], [8.033, 8.033, 11.388]]}, "structure": {"method": "r²SCAN in VASP 6.6.1 (our patched build), on a k-mesh of 3×3×3, through Γ, with our own optimiser. PBEsol first relaxed 6 starts with no symmetry in a cell of 64 atoms: the dopant on its site, with its neighbours moved out or in, with a bond broken in either of two ways, and shaken. r²SCAN then relaxed the lowest few there, each with the symmetry that it nearly had, and the best once more with no symmetry and a bond stretched. The lowest, and up to three others that might be lower at this concentration, were then relaxed in this cell. A form with less symmetry is taken only if it's lower by about 0.03 eV. In r²SCAN, a dopant whose valence differs from the replaced atom's began with a moment, and unless one is given lost it, or was lower without it. A hybrid's own relaxation, which wasn't run, might trap a carrier that this leaves free.", "site": "In site, beside 4 P", "point_group": "-42m", "keeps_the_site's_symmetry": true, "dopant's_move_ang": 0.0, "bonds_ang": ["P 2.318", "P 2.318", "P 2.318", "P 2.318"], "the_replaced_atom's_bonds_ang": ["P 2.538", "P 2.538", "P 2.538", "P 2.538"], "atoms_near_the_dopant_ang": ["Si 0.000 0.000 0.000", "P 0.000 1.837 1.413", "P -1.837 0.000 -1.413", "P 0.000 -1.837 1.413", "P 1.837 0.000 -1.413", "Al 2.008 1.972 2.811", "Al -1.972 -2.008 -2.811", "Al -1.972 2.008 -2.811", "Al 2.008 -1.972 2.811", "Al 1.972 -2.008 -2.811", "Al 1.972 2.008 -2.811", "Al -2.008 1.972 2.811", "Al -2.008 -1.972 2.811", "In 0.000 3.987 -0.020", "In 0.000 -3.987 -0.020", "In 3.987 0.000 0.020", "In -3.987 0.000 0.020"]}, "lattice_strain": {"no_result": "It's left out, as this cell's k-mesh is too coarse. "}, "bands": {"method": "Each method is a self-consistent run in VASP 6.6.1 (our patched build) on the structure above, with a Gaussian smearing of 0.08 eV and no spin–orbit coupling. Our own script unfolds its orbitals by projecting them on the host's Bloch states. A doped cell's band edge is where most of the weight of the host's edge state has gone, so the dopant's own states may lie in the gap beyond it. Where the dopant splits degenerate states, an edge or valley is the mean of those that fold onto one k-point of the cell. Changes are from the same cell with no dopant, and an edge's own shift is against the mean potential at the cores of the host's atoms beyond the dopant's neighbours. A share on an atom is that of the weight within all the atoms' spheres. Carriers count as free where over half of their orbital (or 35%, if that gives a whole number of them) lies on the host's few states nearest the edge, or nearly all on its nearest dozen, and the edge itself holds some. Two filled orbitals that share one such state evenly count as one. The plane waves reach 330 eV, with the PAW files Al_GW, In_d_GW, P_GW and Si_GW. The undoped host's Fermi surface for that many carriers comes from fine k-meshes of its primitive cell, in the same method, at 0 K, and gives the rigid bands' values. The unfolded band's shift and slope at 4 pairs of k-points then give the values with the dopant, and those with the same carriers in a uniform background in its place. Those points lie away from the array's Bragg planes, on HSE06's surface for the nearest of 0.5, 1, 2 or 3 carriers in the cell. An ordered array also slows an orbital just by mixing in the host's states that it folds nearby, as a random alloy wouldn't. So the slope is divided by that which the same mixture of up to 14 of the nearest would have in the rigid bands. The Fermi level and the edges keep the array's repulsion between those states, except among nearly level ones, whose mean is taken. The optical mass is ne²/ε₀ωp², with ωp unscreened, so a measured plasma edge lies lower by about √ε∞. It has no enhancement by phonons. None of these functionals has the carriers' dynamical screening, which narrows a real doped crystal's gap, and only the hybrid has part of their exchange.", "known_error": "The masses missed our check against measured plasma energies: for 10 pairs of host and dopant, HSE06's median error was 32%, and the meta-GGAs' 19 to 34%. In HSE06, Mo in In₂O₃ got no mass, and counts as a miss. P in Ge was within 1%, Sn in In₂O₃ about 10% too light, C in GaAs 45% too heavy, and Nb in SrTiO₃ 65% too light. Two labs' masses for Al in ZnO themselves differ by a factor of 1.8. The rise of the absorption edge, or of the Fermi level over the valence edge, missed our check: for 10 donors in oxides and GaN, HSE06's was always above the measured one, by a median of 0.24 eV, or 82%, and the meta-GGAs' by 0.23 to 0.29 eV. It had the right order in 39 of the 41 pairs of one lab's samples that differ by over 0.05 eV. The gap's narrowing by carriers missed our check: for Si in β-Ga₂O₃ and Zn in GaAs, HSE06 gave only about 12% of that inferred from measurements, and the meta-GGAs about 5%. In our tests on F in ZnO and Al in Si, a cutoff of 620 eV with finer grids moved the meta-GGAs' change of gap, Fermi level and mass by at most 1%. For Al in 54 atoms of Si, a finer k-mesh moved HSE06's by 3%, 1% and under 1%. The array's shape matters. For 147 dopants in two shapes of cell, scaled to one concentration, r²SCAN's change of gap differed by a median of 0.012 eV (28% of it), and for one in ten by over 0.04 eV, or more than its own size. Between two shapes of cell, for 120 donors and acceptors in r²SCAN, the dopant's effect on the Fermi level differed by a median of 0.006 eV (2% of its depth), and for one in ten by over 0.04 eV (9%). Its effect on the mass differed by under 4% of the mass for nine in ten. ", "r²SCAN, a meta-GGA": {"k_mesh": "3×3×3, through Γ", "spin": "It was run without spin.", "outcome": "Each dopant gives 1 free electron to the host's conduction band, or 3.4×10²⁰ cm⁻³.", "undoped_gap_eV": 1.919, "gap_change_eV": -0.051, "conduction_edge": {"shift_eV": -0.068, "weight_kept_percent": 91, "on_the_dopant_percent": 4.1, "split_between": [{"shift_eV": -0.068, "weight_percent": 91}, {"shift_eV": 0.491, "weight_percent": 7}]}, "valence_edge": {"shift_eV": -0.018, "weight_kept_percent": 97, "on_the_dopant_percent": 0.1}, "next_valleys": [{"band": "conduction", "at": "0.21 of the way from Γ to Z", "from_the_edge_when_undoped_eV": 0.133, "change_eV": -0.062}, {"band": "conduction", "at": "R", "from_the_edge_when_undoped_eV": 0.264, "change_eV": 0.019}], "free_electrons": {"with_the_dopant": {"fermi_level_above_the_conduction_edge_eV": 0.155, "fermi_level_above_the_valence_edge_eV": 2.023, "optical_mass_in_electron_masses": 0.439, "unscreened_plasma_energy_eV": 1.03}, "undoped_in_a_uniform_background": {"gap_change_eV": -0.005, "fermi_level_above_the_conduction_edge_eV": 0.182, "optical_mass_in_electron_masses": 0.423, "unscreened_plasma_energy_eV": 1.05}, "undoped_with_rigid_bands": {"fermi_level_above_the_conduction_edge_eV": 0.182, "optical_mass_in_electron_masses": 0.423, "optical_mass_by_axis": {"across c": 0.515, "along c": 0.312}, "unscreened_plasma_energy_eV": 1.05, "states_at_the_fermi_level_per_eV_cm3": 3.5e+21}, "rigid_bands'_change_with_spin_orbit_coupling": {"fermi_level's_depth_eV": 0.023, "optical_mass_percent": 2}}, "band_at_the_fermi_surface": {"slope_over_the_undoped_band's": 0.96, "at_each_pair_of_k_points": [0.98, 0.96, 0.96, 0.96], "with_only_the_seven_nearest_put_down_to_the_array": 0.96, "with_the_array's_own_slowing": 0.91, "weight_kept_percent": 79, "on_the_dopant_percent": 6.8, "mostly_in_its_shell": "p", "on_the_replaced_atom_when_undoped_percent": 1.4}}, "TASK, a meta-GGA made for band gaps": {"k_mesh": "3×3×3, through Γ", "spin": "It was run without spin.", "outcome": "Each dopant gives 1 free electron to the host's conduction band, or 3.4×10²⁰ cm⁻³.", "undoped_gap_eV": 2.309, "gap_change_eV": -0.08, "conduction_edge": {"shift_eV": -0.097, "weight_kept_percent": 79, "on_the_dopant_percent": 7.9, "split_between": [{"shift_eV": -0.097, "weight_percent": 79}, {"shift_eV": 0.168, "weight_percent": 17}]}, "valence_edge": {"shift_eV": -0.017, "weight_kept_percent": 97, "on_the_dopant_percent": 0.1}, "next_valleys": [{"band": "conduction", "at": "0.21 of the way from Γ to Z", "from_the_edge_when_undoped_eV": 0.373, "change_eV": -0.004}, {"band": "conduction", "at": "R", "from_the_edge_when_undoped_eV": 0.367, "change_eV": 0.017}], "free_electrons": {"with_the_dopant": {"fermi_level_above_the_conduction_edge_eV": 0.304, "fermi_level_above_the_valence_edge_eV": 2.533, "optical_mass_in_electron_masses": 0.555, "unscreened_plasma_energy_eV": 0.92}, "undoped_in_a_uniform_background": {"gap_change_eV": -0.012, "fermi_level_above_the_conduction_edge_eV": 0.33, "optical_mass_in_electron_masses": 0.503, "unscreened_plasma_energy_eV": 0.966}, "undoped_with_rigid_bands": {"fermi_level_above_the_conduction_edge_eV": 0.329, "optical_mass_in_electron_masses": 0.504, "optical_mass_by_axis": {"across c": 0.589, "along c": 0.39}, "unscreened_plasma_energy_eV": 0.965, "states_at_the_fermi_level_per_eV_cm3": 2.7e+21}}, "band_at_the_fermi_surface": {"slope_over_the_undoped_band's": 0.91, "at_each_pair_of_k_points": [0.96, 0.91, 0.88], "with_only_the_seven_nearest_put_down_to_the_array": 0.9, "with_the_array's_own_slowing": 0.87, "weight_kept_percent": 80, "on_the_dopant_percent": 8.7, "mostly_in_its_shell": "s", "on_the_replaced_atom_when_undoped_percent": 1.5}, "notes": ["At some of the sampled k-points the unfolded band isn't well defined, and the values rest on the others.", "This method puts another state lowest at the conduction edge's k-point than the others do, so its edge and its change of gap are that state's."]}, "LAK, a meta-GGA made for gaps and bonding": {"k_mesh": "3×3×3, through Γ", "spin": "It was run without spin.", "outcome": "Each dopant gives 1 free electron to the host's conduction band, or 3.4×10²⁰ cm⁻³.", "undoped_gap_eV": 2.322, "gap_change_eV": -0.059, "conduction_edge": {"shift_eV": -0.076, "weight_kept_percent": 89, "on_the_dopant_percent": 4.9, "split_between": [{"shift_eV": -0.076, "weight_percent": 89}, {"shift_eV": 0.44, "weight_percent": 9}]}, "valence_edge": {"shift_eV": -0.017, "weight_kept_percent": 97, "on_the_dopant_percent": 0.1}, "next_valleys": [{"band": "conduction", "at": "0.21 of the way from Γ to Z", "from_the_edge_when_undoped_eV": 0.137, "change_eV": null}, {"band": "conduction", "at": "R", "from_the_edge_when_undoped_eV": 0.323, "change_eV": 0.02}], "free_electrons": {"with_the_dopant": {"fermi_level_above_the_conduction_edge_eV": 0.143, "fermi_level_above_the_valence_edge_eV": 2.406, "optical_mass_in_electron_masses": 0.466, "unscreened_plasma_energy_eV": 1.0}, "undoped_in_a_uniform_background": {"gap_change_eV": 0.001, "fermi_level_above_the_conduction_edge_eV": 0.171, "optical_mass_in_electron_masses": 0.448, "unscreened_plasma_energy_eV": 1.02}, "undoped_with_rigid_bands": {"fermi_level_above_the_conduction_edge_eV": 0.172, "optical_mass_in_electron_masses": 0.448, "optical_mass_by_axis": {"across c": 0.553, "along c": 0.325}, "unscreened_plasma_energy_eV": 1.02, "states_at_the_fermi_level_per_eV_cm3": 3.7e+21}}, "band_at_the_fermi_surface": {"slope_over_the_undoped_band's": 0.96, "at_each_pair_of_k_points": [0.98, 0.96, 0.95, 0.96], "with_only_the_seven_nearest_put_down_to_the_array": 0.95, "with_the_array's_own_slowing": 0.9, "weight_kept_percent": 75, "on_the_dopant_percent": 8.1, "mostly_in_its_shell": "s", "on_the_replaced_atom_when_undoped_percent": 1.3}}, "no_result": {"HSE06": "It wasn't run in this cell."}, "agreement": "The methods agree on the number of free carriers. At the undoped lattice the gap narrows in r²SCAN, TASK and LAK. Against the rigid bands', the optical mass changes by no more than 8% in r²SCAN and LAK, and rises in TASK. That difference may be due to the correction for the array, rather than to the functionals."}, "run_times": ["PBEsol relaxation of a doped cell in VASP, 6 runs (64 atoms): 271 to 754 s each on 8 vCPUs (AMD EPYC, Intel Xeon).", "r²SCAN relaxation of a doped cell in VASP, 3 runs (64 to 128 atoms): 633 to 2,863 s each on 32 vCPUs (AMD EPYC, Intel Xeon).", "r²SCAN bands of the doped cell in VASP (128 atoms): 3,364 s on 32 vCPUs (AMD EPYC).", "r²SCAN bands of the undoped cell in VASP (128 atoms): 2,652 s on 32 vCPUs (AMD EPYC).", "r²SCAN bands of the undoped cell with carriers in a uniform background in VASP (128 atoms): 2,495 s on 32 vCPUs (Intel Xeon).", "TASK bands of the doped cell in VASP (128 atoms): 1,905 s on 32 vCPUs (Intel Xeon).", "TASK bands of the undoped cell in VASP (128 atoms): 2,359 s on 32 vCPUs (AMD EPYC).", "TASK bands of the undoped cell with carriers in a uniform background in VASP (128 atoms): 3,772 s on 32 vCPUs (AMD EPYC).", "LAK bands of the doped cell in VASP (128 atoms): 3,515 s on 32 vCPUs (Intel Xeon).", "LAK bands of the undoped cell in VASP (128 atoms): 2,776 s on 32 vCPUs (Intel Xeon).", "LAK bands of the undoped cell with carriers in a uniform background in VASP (128 atoms): 2,781 s on 32 vCPUs (AMD EPYC).", "r²SCAN stress of the doped cell in VASP (128 atoms): 3,077 s on 32 vCPUs (AMD EPYC).", "r²SCAN stress of the undoped cell in VASP (128 atoms): 1,958 s on 32 vCPUs (AMD EPYC)."]}